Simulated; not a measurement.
{"property": "XPS core-level shifts at a defect", "host": "α-quartz SiO₂", "formula": "SiO2", "space_group": "P3_221", "defect": "B on a site of Si next to F on a site of O", "symbol": "B_Si–F_O(0)", "charge": 0, "series": ["Core-level shifts of F in α-quartz SiO₂", "Core-level shifts of B in α-quartz SiO₂", "Core-level shifts of the host's atoms around a guest on a site of Si next to F on a site of O in α-quartz SiO₂"], "method": "Every value is calculated by DFT, and not measured, in the plane-wave PAW program VASP 6.6.1. The cell has 144 sites, on a lattice from r²SCAN in our DFT code, with one mean-value k-point, a cutoff of 410 eV and the PAW files B_GW, F, O and Si_GW. The start is the lowest state of this charge in an earlier search of many sites, shapes and spins, in r²SCAN and HSE06. Its relaxation is in the meta-GGA r²SCAN, as a closed shell. That state's bonds, charges and core levels are used to choose at most three atoms, within 5.5 Å of the defect. On that structure, r²SCAN, the screened hybrid HSE06 and the GGA PBEsol give each one's binding energy as the difference of two total energies (ΔSCF), without and with a whole core hole. Its electron leaves the cell, the valence electrons relax, and the atoms and the other core electrons are held. The hole has no spin, and there is no spin–orbit coupling. Such an energy holds a constant of the PAW file, so only its shift is given, from a reference in the same supercell. Our own code aligns each cell with the perfect one by its far atoms' core levels, and takes out the potential of a charged defect's images, as Kumagai and Oba's point charges (Phys. Rev. B 89, 195205) in the crystal's calculated static permittivity. Bader charges are from critic2, with the smooth valence density summed in the whole density's basins, so they can differ from all-electron ones. The warm-ups start from neutral atoms' density, which in a charged cell draws a harmless warning from VASP's mixer (BRMIX).", "definitions": "A positive shift is to a higher binding energy. It's that between two peaks of one sample, with one Fermi level, in the limit of few defects. A defect that moves the Fermi level also moves all the peaks together, which isn't counted. A charged defect's own potential is counted, with no screening by free carriers or by a nearby defect of the other sign. The initial-state part is from the Kohn–Sham core level in the ground state, and the screening part is the rest, which is negative where the electrons screen the hole better than at the reference. The final state is the one that an SCF with a closed shell reached, and there are no satellites, widths or intensities. Few atoms lie beside a dilute defect, so a shift doesn't show that its peak could be seen. A small v is a vacancy.", "lab_check": "This method missed its lab check, whose mark was a mean miss of 25%. On 36 shifts of a host's atom with one or two known bonds changed, r²SCAN's mean miss was 0.63 eV, or 56% of the measured shifts' mean size (59% in HSE06 and 52% in PBEsol). Of the 34 that were measured at 0.3 eV or more, it gave 33 the right sign and 1 almost no shift, but it gave the smaller shift of Si–H in silicon the wrong sign. All are lines of O, C, Si, Ge or As, so no metal's line was checked, and none was measured at a lone defect in a bulk crystal. They are of the same bond at a surface, at an interface or in a film, where its strain, screening and charge differ. Our shift was too large in 13 of the 14 where our defect was charged (mostly O–H), and too small in 15 of the 22 where it was neutral. On 6 shifts between two forms of a guest, mostly in heavily doped or implanted samples, r²SCAN's mean miss was 2.55 eV (89%), with every sign right. Most of that miss is from two shifts in SiO₂ between forms of opposite charge, which it made about 2.5 times too large.", "known_error": "In our tests in r²SCAN, a cell about twice as large moved 35 shifts at 16 charged defects by a mean 0.02 eV (1.5% of their mean size) and at most 0.08, and 12 shifts at 6 neutral ones by a mean 0.04 eV (6%) and at most 0.15, at a deep defect in silicon. A cutoff of 600 eV with harder PAW files for the light elements moved 20 shifts by a mean 0.01 eV (0.7%). Like atoms' core levels in the perfect cells differ by up to 0.04 eV, and mostly by under 0.01, so a shift of under 0.1 eV means little. Searching 61 defects again, with three times the random moves, found a lower state at 7 of their 183 stable charges (4%).", "notes": ["In our test on one pair of gas molecules, the frozen core of this PAW file for B made the B 1s shift 7% larger than all-electron ΔSCF's in PySCF."], "lines": [{"line": "F 1s", "atom": "F1", "which": "the defect's own F", "neighbours_in_r²SCAN": "1 Si at 1.59 Å", "Bader_charge_in_r²SCAN_e": -0.85, "against": "the line of F_O(+1) in the same crystal", "shift_eV": {"r²SCAN": -3.64, "HSE06": -3.65, "PBEsol": -3.53}, "agreement_between_methods": "The three methods agree on the sign. They span 0.12 eV, or 3% of their mean size.", "parts_in_r²SCAN_eV": {"initial_state": -3.83, "screening": 0.19}, "alignment_and_images_included_in_r²SCAN_eV": -0.8, "reference_sites_in_r²SCAN": [{"neighbours": "2 Si at 1.74 to 1.77 Å", "Bader_charge_e": -0.88}]}, {"line": "B 1s", "atom": "B2", "which": "the defect's own B", "neighbours_in_r²SCAN": "3 O at 1.36 to 1.37 Å", "Bader_charge_in_r²SCAN_e": 2.4, "against": "the line of B_Si(-1) in the same crystal", "shift_eV": {"r²SCAN": 1.52, "HSE06": 1.57, "PBEsol": 1.4}, "agreement_between_methods": "The three methods agree on the sign. They span 0.17 eV, or 11% of their mean size.", "parts_in_r²SCAN_eV": {"initial_state": 1.45, "screening": 0.07}, "alignment_and_images_included_in_r²SCAN_eV": 0.72, "reference_sites_in_r²SCAN": [{"neighbours": "4 O at 1.47 to 1.48 Å", "Bader_charge_e": 2.43}]}, {"line": "O 1s", "atom": "O4", "which": "the O whose bonds the defect changes most, or one of several such, which is on or near a site of its own, 1.4 Å from the nearest part of the defect", "neighbours_in_r²SCAN": "1 B at 1.37 Å and 1 Si at 1.62 Å", "Bader_charge_in_r²SCAN_e": -1.6, "against": "the line of O in the perfect crystal", "shift_eV": {"r²SCAN": -0.07, "HSE06": -0.06, "PBEsol": -0.06}, "agreement_between_methods": "The three methods agree that it's within 0.1 eV of zero. They span 0.01 eV.", "parts_in_r²SCAN_eV": {"initial_state": -0.1, "screening": 0.03}, "alignment_and_images_included_in_r²SCAN_eV": -0.07, "reference_sites_in_r²SCAN": [{"neighbours": "2 Si at 1.61 to 1.62 Å", "Bader_charge_e": -1.62}]}], "structure_in_r²SCAN": {"shape": "One F lies on a 2-fold site of O, with 1 Si at 1.59 Å. One B lies 0.63 Å from a 4-fold site of Si, with 3 O at 1.36 to 1.37 Å. Those two atoms are 2.49 Å apart.", "largest_force_eV_per_Å": 0.02, "triplet_above_the_closed_shell_at_this_structure_and_k_point_eV": 6.91, "nearest_and_most_shifted_atoms": {"columns": "atom, x, y and z (Å from the defect's middle), Bader charge (e), and initial-state shift (eV; B 1s, F 1s, O 1s and Si 2p) from its own site in the perfect crystal, or for one of the defect's own atoms from its reference", "rows": ["F1 -0.001 0.888 0.869 -0.85 -3.83", "B2 0.001 -0.888 -0.869 +2.40 +1.45", "O3 -0.412 -1.772 0.084 -1.61 -0.08", "O4 1.344 -0.771 -1.107 -1.60 -0.10", "O5 -0.875 -0.159 -1.632 -1.61 -0.04", "Si6 1.056 1.943 1.413 +3.24 +0.30", "O7 0.208 3.145 2.047 -1.62 +0.13", "O8 1.939 2.449 0.168 -1.61 +0.17", "O9 1.974 1.235 2.520 -1.61 +0.19", "Si10 -2.376 -0.228 -2.223 +3.23 +0.00", "Si11 2.375 -0.185 -2.211 +3.23 -0.04", "Si12 -1.342 -2.360 1.259 +3.24 +0.04", "O13 -0.493 -3.047 -2.904 -1.62 +0.06", "O14 -0.970 0.106 3.816 -1.62 -0.01", "O15 -2.270 -1.220 1.927 -1.61 -0.05", "O16 -2.928 2.456 0.214 -1.61 -0.03", "O17 1.879 1.215 -2.844 -1.61 -0.08", "Si18 2.481 3.834 -0.470 +3.23 +0.09"]}, "references": {"B_Si(-1)": "One B lies on a 4-fold site of Si, with 4 O at 1.47 to 1.48 Å.", "F_O(+1)": "One F lies on a 2-fold site of O, with 2 Si at 1.74 to 1.77 Å."}, "primitive_cell_Å": ["4.9192 0.0000 0.0000", "-2.4596 4.2602 0.0000", "0.0000 0.0000 5.4160"], "supercell_matrix": [[-2, 1, 0], [-2, -3, 0], [2, 1, 2]], "nearest_image_Å": 13}, "run_times": ["r²SCAN relaxation in VASP, with core levels and a triplet's single point, 2 runs (144 atoms): 869 to 1,418 s each on 16 vCPUs (AMD EPYC).", "r²SCAN relaxation of the perfect cell in VASP, with core levels and Bader charges (144 atoms): 271 s on 16 vCPUs (Intel Xeon).", "r²SCAN relaxation in VASP, with core levels, a triplet's single point and Bader charges (144 atoms): 1,064 s on 16 vCPUs (AMD EPYC).", "r²SCAN single point in VASP, and its Bader charges in critic2, 4 runs (144 atoms): 191 to 231 s each on 16 vCPUs (AMD EPYC).", "r²SCAN single points without a core hole and with each, in VASP, from a semilocal warm-up, 4 runs (144 atoms): 193 to 877 s each on 16 vCPUs (AMD EPYC).", "HSE06 single point without a core hole, in VASP, from a semilocal warm-up, 4 runs (144 atoms): 603 to 777 s each on 16 vCPUs (AMD EPYC, Intel Xeon).", "HSE06 single point with a core hole, in VASP, from a semilocal warm-up, 6 runs (144 atoms): 737 to 1,044 s each on 16 vCPUs (AMD EPYC).", "PBEsol single points without a core hole and with each, in VASP, from a semilocal warm-up, 4 runs (144 atoms): 118 to 338 s each on 16 vCPUs (AMD EPYC).", "PBEsol single point without a core hole, in VASP, from a semilocal warm-up (144 atoms): 74 s on 16 vCPUs (Intel Xeon)."]}